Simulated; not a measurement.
{"step": "MoBr2* → MoBr* + Br*", "covered_by": "B*, 26 in the cell, or 23.2 a nm²", "face": "Mo(110)", "about": "Part of a network of reactions for the thermal atomic layer deposition of Mo on itself. The slab was cut from the crystal at rev-vdW-DF2's lattice (a = 3.149 Å), and is 6.7 Å thick, with its lowest 50% of atoms held. In rev-vdW-DF2's tests of this slab with Cl, CO and an adatom, a finer k-mesh than the energies' moved an energy of adsorption by up to 0.03 eV (1.5%), a wider cell (where the site was the same) by 0.02 eV (0.8%), and more held layers by 0.02 eV (0.9%), where the percentages are of those energies' mean size. ", "method": "Plane-wave PAW DFT in our DFT code. rev-vdW-DF2 made the structures and vibrations, from starts that learned potentials proposed, and r²SCAN+rVV10, optB88-vdW and RPBE are single points on those structures. optB88-vdW is close kin to rev-vdW-DF2, so their agreement shows little. RPBE has no dispersion, so it binds large fragments too weakly, to the slab and to each other. A star marks what is adsorbed. Energies are electronic, with no zero-point energy unless they say so. PET-MAD ran with D3 dispersion. The slab is Mo64, with its lowest 32 atoms held, in a cell of 1.12 nm² by 25 Å, with a dipole correction. Its k-mesh is 2×2 shifted for structures and 3×3 for energies, which are extrapolated from a Gaussian smearing of 0.2 eV. Each energy had a search for lower electronic states. rev-vdW-DF2's also tested for a magnet, and the other methods have spin only where it found one. In a bond or a structure the slab's atoms are marked (s) and the layer's (l), and z is from the slab's highest atom under the layer alone. Atoms count as bonded within 1.22 times the sum of their covalent radii plus 0.1 Å, and hollows of different stacking aren't told apart. Wavenumbers are with the slab held still, so by the reduced mass the stretch of a bond to one of its atoms is too low, by up to about half where that atom is much the lighter. The layer is held still too, so the stretch of a heavy atom's bond to one of its light atoms can be several times too low. The layer serves as the surface. Its atoms stay near their places in the lowest arrangement found in which all touch the slab, and none of the slab's moves by over about 1.8 Å. Each energy is taken against that layer alone. Whatever the equation names is added to the whole layer. Whether such a layer would form, or last at a process's temperature, isn't tested here. Each reactant and product is at its lowest found, in a cell of its own with the whole layer.", "the_layer_alone_in_rev-vdW-DF2": {"copies_by_their_bonds": {"B to 3 Mo": 22, "B to 4 Mo": 4}, "contacts_of_bonding_length_between_copies": {"B–B": 40}}, "search": "The learned potential PET-MAD began 18 scans and 40 guesses with the bonds half made, and refined the lowest. DFT tried 2 of its lowest paths, and a lower one may exist. Moves between sites are taken to be faster than the step.", "known_errors": ["Against 15 barriers of small molecules on Ru, Rh, Ir and NiAl, derived from measurements (three are those of functionals that match molecular beams, one of them RPBE), the mean absolute error was 0.41 eV (46% of the mean size) in rev-vdW-DF2, 0.50 (55%) in r²SCAN+rVV10, 0.35 (39%) in optB88-vdW and 0.16 (18%) in RPBE. On average rev-vdW-DF2 put the 7 from the gas 0.56 eV (77%) too low, the 5 splittings on the surface 0.29 eV (31%) too low and the 3 recombinations 0.28 eV (22%) too high. In rev-vdW-DF2, 29 differences between them of over 0.2 eV (0.87 on average) were 58% off, and 86% had the right sign. So rev-vdW-DF2 missed our pass mark (0.2 eV and 25%, with differences under 50% off and 85% right in sign). RPBE met it. Trends between faces are barely tested. No measured case had a halogen, a precursor or a large ligand, or was on Mo or a silicide.", "In all 26 whole reactions that were checked against tabulated enthalpies (of metal halides, carbonyls and RuO₄), all four methods put the way from the gaseous precursor to the film too far uphill, by a mean 1.6 to 1.9 eV a molecule (47% to 57% of the mean size). Their spread doesn't show this error, and how it's shared among the steps is unknown.", "That check is of clean faces. Among spectators only two values were checked, water's binding among O on Ru and CO's barrier to burning among O on Rh (with 0.44 of a layer, against the measured 0.5), and the mean absolute error was 0.18 eV (20% of the mean size) in rev-vdW-DF2, 0.33 (37%) in r²SCAN+rVV10, 0.18 (21%) in optB88-vdW and 0.27 (30%) in RPBE. These are too few for a pass.", "A lower arrangement may exist. A fragment that is no step's reactant has seldom had such a start.", "Of 161 random states and tops on covered faces, a search twice as long from another seed found one lower by over 0.1 eV for 29 (18%), by 1.12 eV at most, and only a higher one for 25. It found one for 1 of the 2 that had none.", "In 14 random cases with no spin in the narrower cells, VASP's r²SCAN+rVV10 gave the saddles' heights over their two ends within 0.008 eV of this program's on average (1.0% of their mean size), and 0.04 eV at worst."], "outcome": "On the lowest proposed path DFT found no saddle, and its start relaxed straight to the products. The top is no stationary point: DFT relaxed it with its reacting coordinates held where PET-MAD's path was highest, and with springs on any other bond within the adsorbate that was about to part.", "top_above_the_reactants_eV": {"covered": {"rev-vdW-DF2": 0.0, "r²SCAN+rVV10": 0.01, "optB88-vdW": 0.0, "RPBE": -0.11, "range": "0.12 eV, of values near zero (0.01 eV without RPBE)"}, "clean": {"rev-vdW-DF2": 0.23, "r²SCAN+rVV10": 0.16, "optB88-vdW": 0.29, "RPBE": 0.43}}, "top_above_the_products_eV": {"covered": {"r²SCAN+rVV10": 0.45, "optB88-vdW": 0.4, "RPBE": 0.39}}, "reaction_energy_eV": {"covered": {"r²SCAN+rVV10": -0.44, "optB88-vdW": -0.4, "RPBE": -0.5, "signs": "agree"}}, "rates": {"about": "By transition-state theory, at kT/h over the highest in free energy of the top and the two sides, with no tunnelling, diffusion or count of equivalent paths. Where two fragments meet, a constant is per site, and is to be multiplied by both coverages. The adsorbate's atoms vibrate harmonically on a rigid slab, with imaginary modes and those under 50 cm⁻¹ raised to that, which understates the entropy of what is loosely bound. They leave out the layer's own vibrations and the entropy of its arrangements.", "°C": [200, 300, 400], "forward": {"rev-vdW-DF2_zero_point_change_to_the_top_eV": 0.0, "rev-vdW-DF2_prefactor_over_the_top_at_300_°C_per_s": "2.2e+12", "log10_rate_constant_per_s": {"rev-vdW-DF2": [12.4, 12.4, 12.4], "r²SCAN+rVV10": [12.3, 12.3, 12.3], "optB88-vdW": [12.4, 12.4, 12.4], "RPBE": [13.0, 13.1, 13.1], "range": [0.7, 0.8, 0.8], "range_without_RPBE": [0.1, 0.1, 0.1]}}, "backward": {"rev-vdW-DF2_zero_point_change_to_the_top_eV": -0.01, "rev-vdW-DF2_prefactor_over_the_top_at_300_°C_per_s": "1.8e+12", "log10_rate_constant_per_s": {"rev-vdW-DF2": [7.9, 8.7, 9.2], "r²SCAN+rVV10": [7.5, 8.4, 9.0], "optB88-vdW": [8.0, 8.8, 9.3], "RPBE": [7.6, 8.6, 9.3], "range": [0.5, 0.4, 0.3], "range_without_RPBE": [0.5, 0.4, 0.3]}}}, "in_rev-vdW-DF2": {"apart": {"MoBr2*": "Mo to 6 B and 1 Mo; Br to 1 B", "MoBr*": "Mo to 6 B and 1 Mo", "Br*": "Br to 1 B"}, "along_the_path": {"top": {"eV_against_the_top_on_the_structures_mesh": 0.0, "parting_Mo1–Br2_Å": 4.55, "bonded": "Mo to 6 B and 1 Mo; Br to 2 B"}, "after": {"eV_against_the_top_on_the_structures_mesh": -0.19, "parting_Mo1–Br2_Å": 3.76, "bonded": "Mo to 6 B and 1 Mo; Br to 1 B"}}, "at_the_top": {"bonds_to_the_slab_Å": {"Mo1–B(l)": [2.19, 2.19, 2.2, 2.2, 2.2, 2.21], "Mo1–Mo(s)": [3.01], "Br2–B(l)": [2.08, 2.5]}, "own_bonds_Å": {"Mo1–Br3": 2.4}, "bader_charge_e": 0.36, "bader_charges_e": {"Mo1": 1.09, "Br2": -0.29, "Br3": -0.44}, "work_function_eV": {"the_layer_alone": 5.95, "with_it": 5.56}, "wavenumbers_cm-1": "11i 26 28 75 165 182 218 221 355", "structure_Å": "Mo1 0.00 0.00 2.82; Br2 3.49 2.78 3.71; Br3 0.02 0.03 5.22; Mo(s) 0.01 0.01 -0.19; B(l) 1.63 0.75 1.54; B(l) 0.18 1.79 1.58; B(l) -0.17 -1.80 1.57; B(l) -1.63 -0.76 1.58; B(l) 1.34 -0.95 1.37; B(l) -1.34 0.95 1.36; B(l) 3.43 3.38 1.73; B(l) 3.28 1.53 1.56"}}, "notes": ["Where a top lies below the reactants or the products, the barrier is only the rise to the higher of those."], "notes_on_the_results": {"doubts": ["Another path has a saddle in rev-vdW-DF2, at +0.32 eV from this top."]}, "run_times": ["a search for a fragment's layers with the learned potential PET-MAD (90 atoms): 1,291 s on 16 vCPUs (AMD EPYC).", "anneals by molecular dynamics, and relaxations with a learned potential, and not DFT (90 atoms): 108 s on one shared H100.", "relaxations with a learned potential, and not DFT (90 atoms): 1 s on one shared H100.", "rev-vdW-DF2 relaxation of a slab in our DFT code, 4 runs (90 atoms): 45 to 67 s each on 16 vCPUs (AMD EPYC).", "rev-vdW-DF2 single point on a slab in our DFT code, with a search for lower electronic states, 4 runs (90 to 93 atoms): 34 to 478 s each on 16 vCPUs (AMD EPYC, Intel Xeon).", "a search for a fragment's poses with the learned potential PET-MAD (93 atoms): 409 s on 16 vCPUs (AMD EPYC).", "a search for a step's saddles with the learned potential PET-MAD (93 atoms): 1,082 s on 16 vCPUs (AMD EPYC).", "rev-vdW-DF2 search for a saddle and its ends in our DFT code, with the learned potential PET-MAD choosing the steps (93 atoms): 964 s on 16 vCPUs (AMD EPYC).", "r²SCAN+rVV10 single point on a slab in our DFT code, with a search for lower electronic states, 2 runs (90 to 93 atoms): 185 to 268 s each on 16 vCPUs (AMD EPYC, Intel Xeon).", "optB88-vdW single point on a slab in our DFT code, with a search for lower electronic states, 2 runs (90 to 93 atoms): 79 to 95 s each on 16 vCPUs (Intel Xeon).", "RPBE single point on a slab in our DFT code, with a search for lower electronic states, 2 runs (90 to 93 atoms): 39 to 146 s each on 16 vCPUs (AMD EPYC, Intel Xeon).", "rev-vdW-DF2 force constants of an adsorbate by finite differences in our DFT code (93 atoms): 320 s on 16 vCPUs (AMD EPYC)."]}